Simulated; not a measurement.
{"material": "ZnS₀.₀₆₂₅Se₀.₈₇₅Te₀.₀₆₂₅/GaAs on GaAs(110)", "family": "junctions between semiconductors of different families", "design": {"substrate": "GaAs", "face": "110", "first": "ZnS0.0625Se0.875Te0.0625", "second": "GaAs"}, "junction": "ZnS₀.₀₆₂₅Se₀.₈₇₅Te₀.₀₆₂₅/GaAs on GaAs(110)", "substrate": "GaAs", "face": "110", "method": "VASP. Each layer is strained to the substrate's lattice and relaxed in r²SCAN+rVV10. Its band edges are HSE06's, plus the shift that spin–orbit coupling gives the valence edge in r²SCAN. A superlattice of the two, relaxed in r²SCAN, lines them up. An alloy's conduction edge is the centre of its lowest unfolded valley. Its valence edge comes from the centre of its cell's three top levels, split again by the standard three-band formula, with its parents' calculated splitting under this strain and the cell's own strength of spin–orbit coupling.", "check_against_measurements": {"summary": "Against 14 measured junctions between families, the barrier for holes missed by 0.38 eV on average and by up to 0.75. Ten have germanium or its tin alloy as one side, six of them from one laboratory, and all ten steps came out too large in size. Only two join a III–V to a II–VI, and both came out about 0.2 eV too small. The other two, with silicon and copper chloride, came out 0.6 eV too small, and silicon-rich layers were left out of these rules after that was seen. Ten were measured on (001), where the offset depends on the interface's make-up, and all were calculated on (110). Barriers for electrons missed by 0.34 on average, their changes were no better than predicting none, and the gaps weren't scored.", "properties": {"barrier for holes": {"bar": "missed, with values 0.38 eV off on average against a bar of 0.34, though its error in a change is 0.17 where predicting no change has 0.49", "least_change_taken_as_resolved": "0.65 eV"}}, "failed": {"barrier for electrons": "an error in a change of 0.34 eV, against a bar of 0.17 and 0.33 for predicting no change"}}, "limits": "The atoms are at rest and the interfaces abrupt. Each layer is taken as coherent and uniform, whether or not it could be grown so. This method's gaps are mostly too small, by up to about 0.3 eV in cubic III–V compounds, 0.5 in cubic II–VI ones and 0.9 in ZnO, so it can close a narrow gap that is really open. Real interfaces between families mix and dope each other, which is left out. Against the centre of the top levels in cells of 256 atoms, in r²SCAN without spin–orbit coupling, an alloy's valence edge was mostly within 0.04 eV, but up to 0.12 too low in alloys of very unlike anions, whose highest, partly localised level lay up to 0.18 above it. The small cell also mixes the valleys, so the conduction edge can lie 0.3 eV above the cell's lowest level, and is then uncertain by about 0.1.", "definition": "A barrier is the step in energy that a carrier meets in passing from the first layer into the second, as the mean of the superlattice's two interfaces. For electrons it is the second layer's conduction edge less the first's, and for holes the first layer's valence edge less the second's.", "barriers_eV": {"HSE06": {"electrons": -0.077, "holes": -0.861}, "HSE06 with spin–orbit coupling": {"electrons": -0.077, "holes": -0.827}}, "alignment_as_calculated": "of type I, with both carriers in the second layer, though its smaller barrier is near enough to zero for the method's error to change the type", "first_layer": {"material": "ZnS0.0625Se0.875Te0.0625", "cell": "one special quasirandom structure of 32 atoms", "unstrained_a_by_Vegards_law_A": 5.657, "mean_strain_in_plane_percent": -0.11, "strain_along_growth_axis_percent": 0.13, "mean_tensile_stress_in_plane_GPa": -0.1, "mean_bond_lengths_A": {"Zn–S": 2.357, "Zn–Se": 2.447, "Zn–Te": 2.575}, "band_gap_eV": {"HSE06": 2.351, "HSE06 with spin–orbit coupling": 2.209}, "HSE06_valleys_above_conduction_edge_eV": {"Γ": [0.0], "L": [1.18, 1.18, 1.16, 1.16], "X": [1.35, 1.34, 1.33], "Δ": [1.46, 1.46, 1.45]}, "splitting_of_top_two_valence_bands_from_its_parents_under_this_strain_eV": 0.008, "small_cells_own_highest_level_above_the_valence_edge_eV": 0.019, "structure_before_relaxing": {"cell_A": [[7.992, 0.0, 0.0], [0.0, 11.302, 0.0], [0.0, 0.0, 8.005]], "symbols": ["Zn", "S", "Zn", "Se", "Zn", "Se", "Zn", "Se", "Zn", "Se", "Zn", "Se", "Zn", "Se", "Zn", "Te", "Zn", "Se", "Zn", "Se", "Zn", "Se", "Zn", "Se", "Zn", "Se", "Zn", "Se", "Zn", "Se", "Zn", "Se"], "positions_A": [[0.0, 0.0, 1.001], [0.0, 1.413, 3.002], [1.998, 2.826, 3.002], [1.998, 4.238, 1.001], [0.0, 0.0, 5.003], [0.0, 1.413, 7.005], [1.998, 2.826, 7.005], [1.998, 4.238, 5.003], [0.0, 5.651, 1.001], [0.0, 7.064, 3.002], [1.998, 8.476, 3.002], [1.998, 9.889, 1.001], [0.0, 5.651, 5.003], [0.0, 7.064, 7.005], [1.998, 8.476, 7.005], [1.998, 9.889, 5.003], [3.996, 0.0, 1.001], [3.996, 1.413, 3.002], [5.994, 2.826, 3.002], [5.994, 4.238, 1.001], [3.996, 0.0, 5.003], [3.996, 1.413, 7.005], [5.994, 2.826, 7.005], [5.994, 4.238, 5.003], [3.996, 5.651, 1.001], [3.996, 7.064, 3.002], [5.994, 8.476, 3.002], [5.994, 9.889, 1.001], [3.996, 5.651, 5.003], [3.996, 7.064, 7.005], [5.994, 8.476, 7.005], [5.994, 9.889, 5.003]]}, "structure_after_relaxing": {"cell_A": [[7.992, 0.0, 0.0], [0.0, 11.302, 0.0], [0.0, 0.0, 8.011]], "symbols": ["Zn", "S", "Zn", "Se", "Zn", "Se", "Zn", "Se", "Zn", "Se", "Zn", "Se", "Zn", "Se", "Zn", "Te", "Zn", "Se", "Zn", "Se", "Zn", "Se", "Zn", "Se", "Zn", "Se", "Zn", "Se", "Zn", "Se", "Zn", "Se"], "positions_A": [[-0.014, 0.056, 1.064], [-0.019, 1.436, 2.986], [1.925, 2.773, 3.002], [1.988, 4.217, 1.014], [-0.082, 0.132, 4.942], [-0.018, 1.43, 7.025], [1.984, 2.829, 7.01], [1.988, 4.215, 4.993], [-0.013, 5.625, 1.002], [-0.018, 7.038, 2.989], [2.003, 8.399, 2.912], [1.986, 9.919, 1.012], [0.007, 5.647, 5.005], [-0.015, 7.033, 7.024], [1.993, 8.413, 7.108], [1.989, 9.901, 5.002], [4.007, 0.004, 1.004], [4.008, 1.45, 2.984], [6.058, 2.798, 2.998], [6.006, 4.214, 1.014], [4.082, 0.089, 5.005], [4.009, 1.446, 7.029], [6.0, 2.855, 7.012], [6.003, 4.228, 4.993], [4.012, 5.603, 1.005], [4.015, 7.029, 2.987], [5.991, 8.48, 3.002], [6.005, 9.901, 1.009], [3.989, 5.636, 5.002], [4.017, 7.035, 7.026], [6.009, 8.491, 7.01], [6.006, 9.905, 4.998]]}}, "second_layer": {"material": "GaAs", "cell": "four atoms", "unstrained_a_by_Vegards_law_A": 5.651, "mean_strain_in_plane_percent": 0.0, "strain_along_growth_axis_percent": -0.0, "mean_tensile_stress_in_plane_GPa": -0.0, "mean_bond_lengths_A": {"Ga–As": 2.447}, "band_gap_eV": {"HSE06": 1.412, "HSE06 with spin–orbit coupling": 1.304}, "HSE06_valleys_above_conduction_edge_eV": {"Γ": [-0.0], "L": [0.35, 0.35, 0.35, 0.35], "Δ": [0.62, 0.62, 0.62], "X": [0.65, 0.65, 0.65]}, "r2SCAN_splitting_of_top_two_valence_bands_eV": 0.0, "structure_before_relaxing": {"cell_A": [[3.996, 0.0, 0.0], [0.0, 5.651, 0.0], [0.0, 0.0, 3.996]], "symbols": ["Ga", "As", "Ga", "As"], "positions_A": [[0.0, 0.0, 0.999], [0.0, 1.413, 2.997], [1.998, 2.826, 2.997], [1.998, 4.238, 0.999]]}, "structure_after_relaxing": {"cell_A": [[3.996, 0.0, 0.0], [0.0, 5.651, 0.0], [0.0, 0.0, 3.996]], "symbols": ["Ga", "As", "Ga", "As"], "positions_A": [[0.0, 0.0, 0.999], [0.0, 1.413, 2.997], [1.998, 2.826, 2.997], [1.998, 4.238, 0.999]]}}, "superlattice_before_relaxing": {"cell_A": [[7.992, 0.0, 0.0], [0.0, 11.302, 0.0], [0.0, 0.0, 32.005]], "symbols": ["Zn", "S", "Zn", "Se", "Zn", "Se", "Zn", "Se", "Zn", "Se", "Zn", "Se", "Zn", "Se", "Zn", "Te", "Zn", "Se", "Zn", "Se", "Zn", "Se", "Zn", "Se", "Zn", "Se", "Zn", "Se", "Zn", "Se", "Zn", "Se", "Zn", "S", "Zn", "Se", "Zn", "Se", "Zn", "Se", "Zn", "Se", "Zn", "Se", "Zn", "Se", "Zn", "Te", "Zn", "Se", "Zn", "Se", "Zn", "Se", "Zn", "Se", "Zn", "Se", "Zn", "Se", "Zn", "Se", "Zn", "Se", "Ga", "As", "Ga", "As", "Ga", "As", "Ga", "As", "Ga", "As", "Ga", "As", "Ga", "As", "Ga", "As", "Ga", "As", "Ga", "As", "Ga", "As", "Ga", "As", "Ga", "As", "Ga", "As", "Ga", "As", "Ga", "As", "Ga", "As", "Ga", "As", "Ga", "As", "Ga", "As", "Ga", "As", "Ga", "As", "Ga", "As", "Ga", "As", "Ga", "As", "Ga", "As", "Ga", "As", "Ga", "As", "Ga", "As", "Ga", "As", "Ga", "As", "Ga", "As"], "positions_A": [[7.978, 0.056, 1.064], [7.972, 1.436, 2.986], [1.925, 2.773, 3.002], [1.988, 4.217, 1.014], [7.909, 0.132, 4.942], [7.973, 1.43, 7.025], [1.984, 2.829, 7.01], [1.988, 4.215, 4.993], [7.978, 5.625, 1.002], [7.974, 7.038, 2.989], [2.003, 8.399, 2.912], [1.986, 9.919, 1.012], [0.007, 5.647, 5.005], [7.977, 7.033, 7.024], [1.993, 8.413, 7.108], [1.989, 9.901, 5.002], [4.007, 0.004, 1.004], [4.008, 1.45, 2.984], [6.058, 2.798, 2.998], [6.006, 4.214, 1.014], [4.082, 0.089, 5.005], [4.009, 1.446, 7.029], [6.0, 2.855, 7.012], [6.003, 4.228, 4.993], [4.012, 5.603, 1.005], [4.015, 7.029, 2.987], [5.991, 8.48, 3.002], [6.005, 9.901, 1.009], [3.989, 5.636, 5.002], [4.017, 7.035, 7.026], [6.009, 8.491, 7.01], [6.006, 9.905, 4.998], [7.978, 0.056, 9.075], [7.972, 1.436, 10.997], [1.925, 2.773, 11.013], [1.988, 4.217, 9.025], [7.909, 0.132, 12.952], [7.973, 1.43, 15.036], [1.984, 2.829, 15.02], [1.988, 4.215, 13.004], [7.978, 5.625, 9.013], [7.974, 7.038, 11.0], [2.003, 8.399, 10.922], [1.986, 9.919, 9.023], [0.007, 5.647, 13.016], [7.977, 7.033, 15.035], [1.993, 8.413, 15.119], [1.989, 9.901, 13.013], [4.007, 0.004, 9.014], [4.008, 1.45, 10.995], [6.058, 2.798, 11.009], [6.006, 4.214, 9.025], [4.082, 0.089, 13.016], [4.009, 1.446, 15.039], [6.0, 2.855, 15.023], [6.003, 4.228, 13.003], [4.012, 5.603, 9.016], [4.015, 7.029, 10.998], [5.991, 8.48, 11.013], [6.005, 9.901, 9.019], [3.989, 5.636, 13.013], [4.017, 7.035, 15.037], [6.009, 8.491, 15.021], [6.006, 9.905, 13.009], [0.0, 0.0, 17.02], [0.0, 1.413, 19.018], [1.998, 2.826, 19.018], [1.998, 4.238, 17.02], [0.0, 0.0, 21.016], [0.0, 1.413, 23.014], [1.998, 2.826, 23.014], [1.998, 4.238, 21.016], [0.0, 0.0, 25.012], [0.0, 1.413, 27.01], [1.998, 2.826, 27.01], [1.998, 4.238, 25.012], [0.0, 0.0, 29.008], [0.0, 1.413, 31.006], [1.998, 2.826, 31.006], [1.998, 4.238, 29.008], [0.0, 5.651, 17.02], [0.0, 7.064, 19.018], [1.998, 8.476, 19.018], [1.998, 9.889, 17.02], [0.0, 5.651, 21.016], [0.0, 7.064, 23.014], [1.998, 8.476, 23.014], [1.998, 9.889, 21.016], [0.0, 5.651, 25.012], [0.0, 7.064, 27.01], [1.998, 8.476, 27.01], [1.998, 9.889, 25.012], [0.0, 5.651, 29.008], [0.0, 7.064, 31.006], [1.998, 8.476, 31.006], [1.998, 9.889, 29.008], [3.996, 0.0, 17.02], [3.996, 1.413, 19.018], [5.994, 2.826, 19.018], [5.994, 4.238, 17.02], [3.996, 0.0, 21.016], [3.996, 1.413, 23.014], [5.994, 2.826, 23.014], [5.994, 4.238, 21.016], [3.996, 0.0, 25.012], [3.996, 1.413, 27.01], [5.994, 2.826, 27.01], [5.994, 4.238, 25.012], [3.996, 0.0, 29.008], [3.996, 1.413, 31.006], [5.994, 2.826, 31.006], [5.994, 4.238, 29.008], [3.996, 5.651, 17.02], [3.996, 7.064, 19.018], [5.994, 8.476, 19.018], [5.994, 9.889, 17.02], [3.996, 5.651, 21.016], [3.996, 7.064, 23.014], [5.994, 8.476, 23.014], [5.994, 9.889, 21.016], [3.996, 5.651, 25.012], [3.996, 7.064, 27.01], [5.994, 8.476, 27.01], [5.994, 9.889, 25.012], [3.996, 5.651, 29.008], [3.996, 7.064, 31.006], [5.994, 8.476, 31.006], [5.994, 9.889, 29.008]]}, "superlattice_after_relaxing": {"cell_A": [[7.992, 0.0, 0.0], [0.0, 11.302, 0.0], [0.0, 0.0, 32.005]], "symbols": ["Zn", "S", "Zn", "Se", "Zn", "Se", "Zn", "Se", "Zn", "Se", "Zn", "Se", "Zn", "Se", "Zn", "Te", "Zn", "Se", "Zn", "Se", "Zn", "Se", "Zn", "Se", "Zn", "Se", "Zn", "Se", "Zn", "Se", "Zn", "Se", "Zn", "S", "Zn", "Se", "Zn", "Se", "Zn", "Se", "Zn", "Se", "Zn", "Se", "Zn", "Se", "Zn", "Te", "Zn", "Se", "Zn", "Se", "Zn", "Se", "Zn", "Se", "Zn", "Se", "Zn", "Se", "Zn", "Se", "Zn", "Se", "Ga", "As", "Ga", "As", "Ga", "As", "Ga", "As", "Ga", "As", "Ga", "As", "Ga", "As", "Ga", "As", "Ga", "As", "Ga", "As", "Ga", "As", "Ga", "As", "Ga", "As", "Ga", "As", "Ga", "As", "Ga", "As", "Ga", "As", "Ga", "As", "Ga", "As", "Ga", "As", "Ga", "As", "Ga", "As", "Ga", "As", "Ga", "As", "Ga", "As", "Ga", "As", "Ga", "As", "Ga", "As", "Ga", "As", "Ga", "As", "Ga", "As", "Ga", "As"], "positions_A": [[7.984, 0.055, 1.027], [7.97, 1.385, 2.994], [1.927, 2.71, 2.995], [1.988, 4.174, 1.008], [7.909, 0.083, 4.94], [7.976, 1.384, 7.021], [1.986, 2.785, 7.0], [1.988, 4.163, 4.978], [7.983, 5.632, 0.928], [7.973, 6.968, 2.979], [2.002, 8.33, 2.874], [1.986, 9.866, 0.972], [0.007, 5.596, 4.999], [7.976, 6.988, 7.017], [1.993, 8.371, 7.083], [1.989, 9.847, 4.962], [4.003, -0.001, 0.953], [4.011, 1.391, 2.98], [6.057, 2.745, 2.979], [6.005, 4.171, 0.978], [4.083, 0.04, 4.998], [4.008, 1.398, 7.023], [6.0, 2.807, 7.0], [6.003, 4.176, 4.974], [4.007, 5.609, 0.94], [4.015, 6.961, 2.983], [5.99, 8.41, 2.997], [6.005, 9.86, 1.017], [3.989, 5.582, 4.997], [4.016, 6.99, 7.017], [6.007, 8.448, 6.998], [6.006, 9.853, 4.982], [7.98, 0.008, 9.066], [7.975, 1.387, 10.989], [1.927, 2.726, 10.999], [1.988, 4.173, 9.013], [7.909, 0.073, 12.938], [7.971, 1.397, 15.017], [1.986, 2.835, 15.072], [1.987, 4.148, 12.994], [7.977, 5.58, 9.008], [7.972, 6.985, 11.004], [2.001, 8.353, 10.918], [1.986, 9.867, 9.009], [0.006, 5.578, 13.013], [7.976, 6.988, 15.034], [1.994, 8.402, 15.176], [1.987, 9.838, 13.017], [4.005, -0.04, 9.01], [4.008, 1.397, 10.997], [6.058, 2.748, 10.998], [6.003, 4.167, 9.014], [4.082, 0.028, 13.013], [4.009, 1.404, 15.042], [5.996, 2.866, 15.087], [6.003, 4.159, 12.999], [4.01, 5.564, 9.009], [4.014, 6.979, 11.0], [5.989, 8.432, 11.001], [6.005, 9.856, 9.008], [3.989, 5.563, 13.003], [4.014, 6.99, 15.02], [6.004, 8.488, 15.059], [6.007, 9.846, 12.995], [-0.003, -0.012, 17.08], [0.002, 1.476, 19.02], [1.999, 2.892, 19.026], [1.998, 4.264, 17.013], [0.0, 0.054, 21.023], [-0.0, 1.467, 23.021], [1.998, 2.877, 23.027], [1.998, 4.292, 21.03], [0.0, 0.053, 25.021], [-0.0, 1.467, 27.02], [1.998, 2.88, 27.023], [1.998, 4.291, 25.024], [0.001, 0.062, 29.024], [0.002, 1.43, 31.044], [1.996, 2.81, 30.939], [1.999, 4.31, 29.015], [-0.004, 5.634, 17.112], [0.002, 7.137, 19.033], [1.998, 8.552, 19.056], [1.999, 9.912, 17.042], [-0.0, 5.704, 21.023], [0.0, 7.116, 23.02], [1.998, 8.526, 23.035], [1.998, 9.948, 21.051], [-0.0, 5.701, 25.015], [0.0, 7.12, 27.005], [1.998, 8.529, 27.014], [1.998, 9.944, 25.024], [0.0, 5.722, 29.007], [0.002, 7.091, 31.02], [1.996, 8.472, 30.924], [2.0, 9.957, 28.999], [3.999, -0.01, 17.092], [3.995, 1.476, 19.029], [5.994, 2.884, 19.036], [5.993, 4.266, 17.037], [3.996, 0.054, 21.026], [3.997, 1.468, 23.02], [5.994, 2.878, 23.028], [5.994, 4.291, 21.034], [3.996, 0.052, 25.015], [3.997, 1.47, 27.007], [5.994, 2.88, 27.019], [5.995, 4.291, 25.023], [3.996, 0.067, 29.005], [3.995, 1.433, 31.019], [5.996, 2.802, 30.919], [5.994, 4.311, 29.006], [4.0, 5.638, 17.103], [3.994, 7.137, 19.03], [5.994, 8.547, 19.027], [5.993, 9.91, 17.002], [3.997, 5.704, 21.022], [3.996, 7.115, 23.02], [5.994, 8.528, 23.027], [5.994, 9.945, 21.032], [3.997, 5.701, 25.017], [3.996, 7.119, 27.008], [5.994, 8.53, 27.021], [5.994, 9.943, 25.024], [3.996, 5.726, 29.015], [3.994, 7.089, 31.037], [5.996, 8.468, 30.95], [5.992, 9.956, 29.016]]}, "run_times": ["r²SCAN+rVV10 relaxation of a strained layer in VASP, 2 runs (4 to 32 atoms): 31 to 2,934 s each on 16 vCPUs (AMD EPYC).", "r²SCAN and HSE06 levels of a strained layer in VASP, 2 runs (4 to 32 atoms): 118 to 1,934 s each on 16 vCPUs (AMD EPYC).", "r²SCAN levels of a strained layer, without and with spin–orbit coupling, in VASP, 2 runs (4 to 32 atoms): 30 to 922 s each on 16 vCPUs (AMD EPYC).", "r²SCAN relaxation of the superlattice in VASP (128 atoms): 2,168 s on 60 vCPUs (AMD EPYC)."]}